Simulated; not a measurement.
{"formula": "MnNi2", "space_group": "Cmcm", "property": "magnetocrystalline anisotropy and orbital moments", "method": {"name": "r²SCAN with spin–orbit coupling, in the projected form, by second variation, summed by tetrahedra", "program": "dft", "known_error": "On 20 ferromagnetic metals in our tests, given their measured structures and orders, it had the measured easy direction for 16 and the anisotropy constant within a factor of two for 10, but another order can reverse its sign. r²SCAN has no unique form for spins that can tilt. On 60 random magnets with small cells, in the DFT code but with smearing, older PAW data and coarser k-meshes, the spin–orbit part in its multicollinear form, which we trust less, differed from the projected form's by a median of 21%, and had the other sign for 6. In the projected form, second variation came within 10% of self-consistent runs for 56 of the 58 of those that had both."}, "notes": ["The anisotropy field is 2K/M, the magnetic hardness is √(K/μ₀M²), and the bound on the energy product is for a coercivity as large as that field.", "The anisotropy is for 0 K, and includes the dipolar energy. We haven't tested the orbital moments against measurements.", "An element's sites are numbered as they come in the structure.", "The remaining notes are on the crystal's structure and ground state.", "r²SCAN can give a metal moments that are too large, or that the real one lacks, and can choose the wrong order.", "r²SCAN's large moments on Mn made several metals' volumes over 5% too large in our tests."], "caution": "The crystal's structure or ground state is in some doubt; see the notes after the results.", "values": {"anisotropy_constant_MJ_per_m3": 0.34, "anisotropy_energy_meV_per_magnetic_atom": 0.024, "easy_axis": "a", "hard_axis": "b", "direction_is_clear_of_the_k_point_error": true, "anisotropy_field_T": 0.51, "magnetic_hardness_parameter": 0.39, "bound_on_the_energy_product_kJ_per_m3": 472, "spin_magnetisation_T": 1.68, "orbital_moments_μB": {"spins along a": {"Mn": 0.014, "Ni1": 0.049, "Ni2": 0.038}, "spins along c": {"Mn": 0.015, "Ni1": 0.041, "Ni2": 0.036}}}, "structure": {"cell": {"a": 3.435, "b": 10.926, "c": 3.699}, "sites": [["Mn", "4c", 0, 0.09, 0.25], ["Ni", "4c", 0, 0.4132, 0.25], ["Ni", "4c", 0, 0.7517, 0.25]], "relaxed_in": "r²SCAN", "starting_structure": "a calculated one from the Alexandria database"}, "ground_state": {"method": "r²SCAN", "program": "dft", "energy_above_hull_meV_per_atom": 69, "magnetic_order": "ferromagnetic"}, "notes_on_the_results": {"notes": ["Spin–orbit coupling is added to the collinear state by second variation. In r²SCAN the spin moments within atomic spheres are Mn 3.57, Ni1 0.83, Ni2 0.67 μB. The magnetic atoms are taken to be those of Mn, Ni1 and Ni2.", "The easiest direction is a. Spins along c cost 0.0244 meV per magnetic atom more, and along b, the hardest, 0.0256. The barrier between the first two is K = 0.338 MJ/m³, to within about 0.034 from the k-points and how they are summed.", "In meV per magnetic atom, the energy along c less that along a is made of +0.0323 from spin–orbit coupling in second variation with smearing, −0.0010 from removing the smearing and −0.0069 from the dipolar fields between the atoms (without a sample's shape). Half the change in each element's spin–orbit energy is Mn −0.0141, Ni +0.0460. That splits what two elements cause together equally between them, and would add up to the first part if second order were exact.", "Orbital moments are means over a site's atoms, projected on orthogonalised (Löwdin) atomic orbitals, in second variation, and positive where parallel to the atom's spin.", "The dipolar part is summed over the spin density of the run without spin–orbit coupling. It leaves out each atom's field on itself, taking an atom to be all the points that lie nearest to it. With touching spheres as the atoms, it would be −0.0073 meV per magnetic atom, in place of −0.0069.", "In its projected form, r²SCAN sees the spin density only along the direction that is being tested, so a tilt of the spins away from that direction has no exchange field.", "The finest k-mesh has 4,608 points. The directions' energies are summed on it by tetrahedra, which have no smearing but converge more slowly with the k-mesh. The density, the spin and orbital moments and the elements' shares have a Gaussian smearing of 0.1 eV. The PAW data and the cutoff, of 528 eV, are the defaults of the DFT code.", "The remaining notes are on the crystal's structure and ground state.", "Another structure of this formula, one built by analogy with a form of MnPd₂, in space group Pnma, lies 12 meV per atom below the crystal."]}, "run_times": {"this_property": ["r²SCAN single point (6 atoms, 576 k-points, spin-polarised): 19 s on 4 vCPUs (Intel Xeon).", "NumPy and SciPy, dipolar sum over the spin density: 4 s on 4 vCPUs (Intel Xeon).", "r²SCAN single point with force-theorem magnetic anisotropy, continued from the converged state (6 atoms, 576 k-points, 4,608-point k-mesh for the non-self-consistent bands, spin-polarised): 2.9 min on 4 vCPUs (Intel Xeon).", "Together these used 13 vCPU-minutes."]}}